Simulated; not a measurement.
{"formula": "Ti3Pt2Ga4", "space_group": "C2/m", "property": "plasma frequency and Fermi velocity", "method": {"name": "r²SCAN", "program": "The DFT code and BoltzTraP2 26.3.1", "known_error": "In our tests on 28 metals, its plasma frequencies missed the measured ones by 13% in the median and were mostly too high, most of all in the magnets Fe and FeSn, at 1.7 and 2.6 times the measured."}, "notes": ["BoltzTraP2 interpolated the bands from 408 irreducible k-points. The sums over the Fermi surface are at 300 K, without spin–orbit coupling. The plasma frequency is Drude's, unscreened. All electrons are taken to have one mean free path λ, which isn't calculated. Correlations that make electrons heavier are left out.", "These are the figures of the magnetic order that is given, and can change much with that order.", "The remaining notes are on the crystal's structure and ground state.", "r²SCAN can give a metal moments that are too large, or that the real one lacks, and can choose the wrong order."], "structure": {"cell": {"a": 9.348, "b": 4.315, "c": 8.092, "beta": 120.97}, "sites": [["Ti", "2a", 0, 0, 0], ["Ti", "4i", 0.3374, 0, 0.329], ["Pt", "4i", 0.3896, 0, 0.7259], ["Ga", "4i", 0.0859, 0, 0.4195], ["Ga", "4i", 0.3059, 0, 0.9751]], "relaxed_in": "r²SCAN", "starting_structure": "a calculated one from the Alexandria database"}, "values": {"plasma_frequency_eV": 2.19, "rms_fermi_velocity_1e5_m_per_s": 2.89, "resistivity_times_mean_free_path_1e-16_ohm_m2": 33.3, "lowest_plasma_frequency_eV": 2.08, "highest_plasma_frequency_eV": 2.36, "resistivity_times_mean_free_path_along_best_axis_1e-16_ohm_m2": 28.9, "resistivity_times_mean_free_path_along_worst_axis_1e-16_ohm_m2": 38.2, "spin_polarisation_of_current_percent": -16}, "ground_state": {"method": "r²SCAN", "program": "dft", "energy_above_hull_meV_per_atom": 14, "magnetic_order": "ferromagnetic"}, "notes_on_the_results": {"notes": ["The plasma frequency is 2.36 eV at 14° from the normal to the ab plane, 2.11 along b and 2.08 at 14° from a, with a root mean square of 2.19.", "The resistivity times λ is 28.9 × 10⁻¹⁶ Ω m² at 16° from [101], 34.0 along b and 38.2 at 6° from [10−1], with a harmonic mean of 33.3.", "The mean plasma frequency is 1.41 eV for the majority spin and 1.67 eV for the minority spin, which add in squares. In these sums the two spins have 0.20 and 0.14 states per eV and atom, with root-mean-square velocities of 2.44 and 3.45 × 10⁵ m/s. With one relaxation time, the current's spin polarisation is 16%, in favour of the minority spin."]}, "run_times": {"this_property": ["r²SCAN single point with band energies, 3 runs (9 atoms, 720 k-points, spin-polarised): from 29 s (bands at 164 k-points) to 41 s (bands at 320 k-points) on 16 vCPUs (AMD EPYC), summing to 1.7 min.", "BoltzTraP2, band interpolation and Boltzmann transport, 2 runs (9 atoms): 5 s (10 bands, 164 irreducible k-points) and 5 s (11 bands, 408 irreducible k-points) on 4 vCPUs (AMD EPYC).", "Together these used 28 vCPU-minutes."]}}